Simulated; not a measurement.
{"property": "XPS core-level shifts at a defect", "host": "cuprite Cu₂O", "formula": "Cu2O", "space_group": "Pn-3m", "defect": "Cl on a site of O next to a vacancy of O", "symbol": "Cl_O–v_O(-1)", "charge": -1, "series": ["Core-level shifts of Cl in cuprite Cu₂O", "Core-level shifts of the host's atoms around a guest on a site of O next to a vacancy of O in cuprite Cu₂O"], "method": "Every value is calculated by DFT, and not measured, in the plane-wave PAW program VASP 6.6.1. The cell has 120 sites, on a lattice from r²SCAN in our DFT code, with one mean-value k-point, a cutoff of 410 eV, a finer grid for the density than usual and the PAW files Cl_GW, Cu and O. The start is the lowest state of this charge in an earlier search of many sites, shapes and spins, in r²SCAN and HSE06. Its relaxation is in the meta-GGA r²SCAN, as a closed shell. That state's bonds, charges and core levels are used to choose at most three atoms, within 5.5 Å of the defect. On that structure, r²SCAN, the screened hybrid HSE06 and the GGA PBEsol give each one's binding energy as the difference of two total energies (ΔSCF), without and with a whole core hole. Its electron leaves the cell, the valence electrons relax, and the atoms and the other core electrons are held. The hole has no spin, and there is no spin–orbit coupling. Such an energy holds a constant of the PAW file, so only its shift is given, from a reference in the same supercell. Our own code aligns each cell with the perfect one by its far atoms' core levels, and takes out the potential of a charged defect's images, as Kumagai and Oba's point charges (Phys. Rev. B 89, 195205) in the crystal's calculated static permittivity. Bader charges are from critic2, with the smooth valence density summed in the whole density's basins, so they can differ from all-electron ones. The warm-ups start from neutral atoms' density, which in a charged cell draws a harmless warning from VASP's mixer (BRMIX).", "definitions": "A positive shift is to a higher binding energy. It's that between two peaks of one sample, with one Fermi level, in the limit of few defects. A defect that moves the Fermi level also moves all the peaks together, which isn't counted. A charged defect's own potential is counted, with no screening by free carriers or by a nearby defect of the other sign. The initial-state part is from the Kohn–Sham core level in the ground state, and the screening part is the rest, which is negative where the electrons screen the hole better than at the reference. The final state is the one that an SCF with a closed shell reached, and there are no satellites, widths or intensities. Few atoms lie beside a dilute defect, so a shift doesn't show that its peak could be seen. A small v is a vacancy.", "lab_check": "This method missed its lab check, whose mark was a mean miss of 25%. On 36 shifts of a host's atom with one or two known bonds changed, r²SCAN's mean miss was 0.63 eV, or 56% of the measured shifts' mean size (59% in HSE06 and 52% in PBEsol). Of the 34 that were measured at 0.3 eV or more, it gave 33 the right sign and 1 almost no shift, but it gave the smaller shift of Si–H in silicon the wrong sign. All are lines of O, C, Si, Ge or As, so no metal's line was checked, and none was measured at a lone defect in a bulk crystal. They are of the same bond at a surface, at an interface or in a film, where its strain, screening and charge differ. Our shift was too large in 13 of the 14 where our defect was charged (mostly O–H), and too small in 15 of the 22 where it was neutral. On 6 shifts between two forms of a guest, mostly in heavily doped or implanted samples, r²SCAN's mean miss was 2.55 eV (89%), with every sign right. Most of that miss is from two shifts in SiO₂ between forms of opposite charge, which it made about 2.5 times too large.", "known_error": "In our tests in r²SCAN, a cell about twice as large moved 35 shifts at 16 charged defects by a mean 0.02 eV (1.5% of their mean size) and at most 0.08, and 12 shifts at 6 neutral ones by a mean 0.04 eV (6%) and at most 0.15, at a deep defect in silicon. A cutoff of 600 eV with harder PAW files for the light elements moved 20 shifts by a mean 0.01 eV (0.7%). Like atoms' core levels in the perfect cells differ by up to 0.04 eV, and mostly by under 0.01, so a shift of under 0.1 eV means little. Searching 61 defects again, with three times the random moves, found a lower state at 7 of their 183 stable charges (4%).", "lines": [{"line": "Cl 2p", "atom": "Cl2", "which": "the defect's own Cl", "neighbours_in_r²SCAN": "5 Cu at 2.15 to 2.72 Å", "Bader_charge_in_r²SCAN_e": -0.65, "against": "the line of Cl_O(+1) in the same crystal", "shift_eV": {"r²SCAN": -3.9, "HSE06": -4.24, "PBEsol": -3.74}, "agreement_between_methods": "The three methods agree on the sign. They span 0.50 eV, or 13% of their mean size.", "parts_in_r²SCAN_eV": {"initial_state": -3.73, "screening": -0.17}, "alignment_and_images_included_in_r²SCAN_eV": -0.97, "reference_sites_in_r²SCAN": [{"neighbours": "4 Cu at 2.13 Å", "Bader_charge_e": -0.55}]}, {"line": "Cu 2p", "atom": "Cu1", "which": "part of the defect itself, on no site of Cu's own or sharing one", "neighbours_in_r²SCAN": "1 Cl at 2.15 Å and 5 Cu at 2.34 to 2.65 Å", "Bader_charge_in_r²SCAN_e": 0.18, "against": "the line of Cu in the perfect crystal", "shift_eV": {"r²SCAN": -0.32, "HSE06": -0.31, "PBEsol": -0.33}, "agreement_between_methods": "The three methods agree on the sign. They span 0.02 eV, or 6% of their mean size.", "parts_in_r²SCAN_eV": {"initial_state": -0.55, "screening": 0.23}, "alignment_and_images_included_in_r²SCAN_eV": -0.43, "reference_sites_in_r²SCAN": [{"neighbours": "2 O at 1.84 Å", "Bader_charge_e": 0.55}]}, {"line": "O 1s", "atom": "O18", "which": "of the O at and around the defect, the one with the largest initial-state shift, which is on or near a site of its own, 4.2 Å from the nearest part of the defect", "neighbours_in_r²SCAN": "4 Cu at 1.82 to 1.90 Å", "Bader_charge_in_r²SCAN_e": -1.09, "against": "the line of O in the perfect crystal", "shift_eV": {"r²SCAN": -1.06, "HSE06": -1.16, "PBEsol": -1.0}, "agreement_between_methods": "The three methods agree on the sign. They span 0.16 eV, or 15% of their mean size.", "parts_in_r²SCAN_eV": {"initial_state": -0.8, "screening": -0.26}, "alignment_and_images_included_in_r²SCAN_eV": -0.33, "reference_sites_in_r²SCAN": [{"neighbours": "4 Cu at 1.84 Å", "Bader_charge_e": -1.1}]}], "structure_in_r²SCAN": {"shape": "One Cu lies between the sites, with 1 Cl at 2.15 Å, 5 Cu at 2.34 to 2.65 Å and 1 O at 2.93 Å. One Cl lies between the sites, with 5 Cu at 2.15 to 2.72 Å. A 4-fold site of O is empty, 2.82 Å from the Cu and 1.33 Å from the Cl. A 2-fold site of Cu is empty, 1.08 Å from the Cu and 1.09 Å from the Cl. A 4-fold site of O is empty, 1.07 Å from the Cu and 2.71 Å from the Cl. Those two atoms are 2.15 Å apart. Of the host's other atoms, these have drawn together: Cu–Cu from 3.00 to 2.36 Å, Cu–Cu from 3.00 to 2.42 Å, Cu–Cu from 3.00 to 2.43 Å, Cu–Cu from 3.00 to 2.41 Å and Cu–Cu from 3.00 to 2.42 Å, and 1 more pairs.", "largest_force_eV_per_Å": 0.03, "triplet_above_the_closed_shell_at_this_structure_and_k_point_eV": 0.75, "nearest_and_most_shifted_atoms": {"columns": "atom, x, y and z (Å from the defect's middle), Bader charge (e), and initial-state shift (eV; Cl 2p, Cu 2p and O 1s) from its own site in the perfect crystal, or for one of the defect's own atoms from its reference", "rows": ["Cu1 0.262 1.008 0.275 +0.18 -0.55", "Cl2 -0.142 -1.059 -0.170 -0.65 -3.73", "Cu3 1.985 0.587 2.005 +0.25 -0.60", "Cu4 -0.725 -2.195 -2.417 +0.28 -0.94", "Cu5 -2.434 -2.183 -0.710 +0.28 -0.90", "Cu6 2.128 2.408 0.425 +0.22 -0.31", "Cu7 0.408 2.410 2.141 +0.22 -0.32", "Cu8 -2.405 -0.534 -2.388 +0.18 -0.76", "Cu9 -2.093 2.165 0.005 +0.57 -0.20", "Cu10 -0.005 2.159 -2.095 +0.57 -0.20", "Cu11 2.201 -2.381 -0.006 +0.60 -0.96", "Cu12 0.011 -2.388 2.193 +0.60 -0.94", "O13 -1.062 3.260 -1.063 -1.10 -0.29", "O14 1.081 -3.453 1.067 -1.10 -0.76", "Cu15 -2.115 0.027 2.090 +0.58 -0.59", "Cu16 2.106 0.005 -2.143 +0.58 -0.63", "O17 0.865 -3.078 -3.104 -1.11 -0.67", "O18 -3.534 -3.394 -3.515 -1.09 -0.80"]}, "references": {"Cl_O(+1)": "One Cl lies on a 4-fold site of O, with 4 Cu at 2.13 Å."}, "primitive_cell_Å": ["4.2470 0.0000 0.0000", "0.0000 4.2470 0.0000", "0.0000 0.0000 4.2470"], "supercell_matrix": [[-2, 1, 2], [2, -2, 1], [2, 1, 2]], "nearest_image_Å": 12.7}, "run_times": ["r²SCAN relaxation in VASP, with core levels and a triplet's single point, 2 runs (119 to 120 atoms): 814 to 1,779 s each on 16 vCPUs (AMD EPYC).", "r²SCAN relaxation of the perfect cell in VASP, with core levels (120 atoms): 454 s on 16 vCPUs (AMD EPYC).", "r²SCAN single point in VASP, and its Bader charges in critic2, 3 runs (119 to 120 atoms): 377 to 588 s each on 16 vCPUs (AMD EPYC, Intel Xeon).", "r²SCAN single points without a core hole and with each, in VASP, from a semilocal warm-up, 4 runs (119 to 120 atoms): 505 to 1,162 s each on 16 vCPUs (AMD EPYC, Intel Xeon).", "HSE06 single point without a core hole, in VASP, from a semilocal warm-up, 3 runs (119 to 120 atoms): 1,612 to 2,066 s each on 16 vCPUs (AMD EPYC, Intel Xeon).", "HSE06 single point with a core hole, in VASP, from a semilocal warm-up, 6 runs (119 to 120 atoms): 1,105 to 2,310 s each on 16 vCPUs (AMD EPYC, Intel Xeon).", "PBEsol single points without a core hole and with each, in VASP, from a semilocal warm-up, 4 runs (119 to 120 atoms): 308 to 597 s each on 16 vCPUs (AMD EPYC).", "PBEsol single point without a core hole, in VASP, from a semilocal warm-up (120 atoms): 175 s on 16 vCPUs (AMD EPYC)."]}